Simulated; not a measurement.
{"material": "amorphous Ta₇₆Nb₂₄ oxide", "family": "optical oxide films and glasses", "design": {"base": "Ta", "second": "Nb", "second_percent": 24, "third": null, "third_percent": 0, "fourth": null, "fourth_percent": 0}, "nominal_atomic_percent": {"Nb": 6.86, "O": 71.43, "Ta": 21.71}, "method": "One cell of this glass, which learned potentials quenched from the melt and DFT then relaxed. One cell's values scatter about the glass's. Springs kept the hot anions from pairing. So fast a quench leaves more disorder than a real glass has, and the composition may really crystallise or unmix. VASP then calculated the cells in r²SCAN+rVV10 at one k-point, without spin. A cell counts as relaxed if no force is over 0.15 eV/Å. A learned potential proposes how the ions follow a strain or a field, and directions in which it slides are pinned. That can leave one cell's modulus a fifth too high. The moduli are Voigt's averages, an upper bound. Neighbours are counted within 1.32 times the cation's usual distance to its three nearest anions, and their means are over the cations. The mean bond length averages each kind of bond's median. The formation energy is from the elements' crystals and molecules, whose runs had their own cutoff and k-meshes, with no correction. The electrons' responses are plain r²SCAN's. The spectrum is of independent electrons on a finer mesh, with the empty bands raised by HSE06's shift. Tauc's line is fitted where α is 30,000 to 200,000 per cm, and no gap is given where it ends well below the cells' lowest transitions. The index is at 633 nm, from ε∞ in a finite field, with that spectrum's dispersion.", "check_against_measurements": {"summary": "Against measurements on dense films and bulk glasses of oxides and oxynitrides, this method's mean error, and its root-mean-square error in a change, were: density 1% low and 5% (45 cases); Young's modulus 18% low and 21% (29 cases); index 1% high and 3% (34 cases); dielectric constant κ 3% low and 37% (76 cases); Tauc gap 13% low and 23% (31 cases, and 1 with no value). Over amorphous materials of all sorts, they were 1% high and 2% for 50 bond lengths, and 1% high and 13% for 53 coordination numbers. No formation energy or thermal conductivity was compared.", "properties": {"density": {"bar": "met", "least_change_taken_as_resolved": "12%"}, "Young's modulus": {"bar": "missed, with an error in a change of 21% (23% among films), against a bar of 11% and 64% for predicting no change", "least_change_taken_as_resolved": "26%"}, "refractive index": {"bar": "missed, with an error in a change of 4.1% among films, against a bar of 3.5% and 19% for predicting no change", "least_change_taken_as_resolved": "7%"}, "dielectric constant κ": {"bar": "missed, with an error in a change of 37% (45% among films), against a bar of 15% and 90% for predicting no change", "least_change_taken_as_resolved": "57%"}, "Tauc gap": {"bar": "missed, with an error in a change of 23%, against a bar of 9% and 39% for predicting no change", "least_change_taken_as_resolved": "26%"}, "mean bond length": {"bar": "missed, with an error in a change of 2.7% among films, against a bar of 2% and 22% for predicting no change", "least_change_taken_as_resolved": "4%"}, "mean coordination number": {"bar": "missed, with an error in a change of 13% (15% among films), against a bar of 10% and 69% for predicting no change", "least_change_taken_as_resolved": "17%"}}}, "atoms_in_the_cell": {"Nb": 7, "O": 70, "Ta": 21}, "density_g_per_cm3": 6.691, "youngs_modulus_gpa": 84.549, "mean_coordination": 5.607, "mean_bond_length_angstrom": 1.954, "formation_energy_ev_per_atom": -2.984, "bulk_modulus_gpa": 63.177, "shear_modulus_gpa": 33.106, "failures": [], "structure_from_the_learned_potential": {"cubic_cell_side_angstrom": 11.228, "positions_angstrom": {"Nb": [[9.984, 10.758, 7.827], [8.44, 8.247, 5.937], [3.62, 9.373, 3.752], [0.46, 2.383, 0.965], [5.883, 5.318, 3.158], [3.189, 4.654, 4.961], [6.027, 8.732, 1.085]], "O": [[3.171, 6.015, 6.526], [5.816, 4.263, 1.396], [2.272, 2.715, 1.955], [7.052, 1.427, 8.912], [10.093, 2.453, 11.189], [5.963, 4.94, 9.809], [5.073, 0.958, 6.7], [2.021, 9.241, 11.036], [8.257, 8.903, 1.739], [9.831, 10.708, 0.491], [4.308, 3.056, 5.24], [11.202, 8.423, 0.947], [10.745, 9.728, 3.387], [7.64, 1.38, 0.282], [2.053, 2.271, 8.082], [8.379, 4.656, 6.815], [10.818, 9.566, 9.27], [6.103, 6.703, 1.751], [7.905, 9.963, 5.095], [1.862, 3.695, 5.891], [6.315, 10.554, 1.68], [7.306, 4.682, 3.851], [0.201, 7.285, 3.928], [7.288, 9.572, 10.713], [8.301, 3.804, 9.332], [2.603, 8.116, 2.382], [9.652, 0.778, 9.225], [1.28, 0.331, 11.102], [10.437, 4.809, 4.582], [1.846, 5.307, 3.87], [6.081, 7.453, 10.698], [5.901, 10.165, 8.528], [5.753, 5.312, 7.137], [1.663, 9.602, 4.877], [4.063, 4.331, 3.083], [5.202, 7.796, 8.127], [11.053, 3.722, 2.127], [10.271, 9.457, 6.191], [10.645, 3.02, 6.691], [8.787, 0.519, 6.798], [5.129, 1.938, 2.903], [7.723, 6.815, 8.688], [3.982, 1.224, 0.591], [0.226, 0.961, 2.202], [6.775, 7.503, 5.955], [0.328, 0.329, 7.297], [1.718, 1.15, 4.977], [1.132, 5.954, 1.355], [8.534, 0.459, 2.876], [2.402, 10.686, 2.719], [4.038, 8.413, 5.384], [2.952, 4.913, 8.774], [3.696, 11.2, 9.405], [7.069, 1.6, 4.892], [9.862, 6.364, 2.152], [8.844, 7.833, 4.145], [3.874, 4.02, 11.205], [5.088, 8.733, 2.843], [1.322, 7.743, 6.949], [4.575, 2.397, 9.164], [8.304, 9.158, 7.87], [4.462, 10.975, 4.381], [10.442, 0.799, 4.728], [3.659, 6.623, 0.251], [9.915, 6.925, 6.307], [4.478, 9.49, 0.324], [4.869, 5.956, 4.679], [1.525, 7.004, 9.82], [0.198, 5.323, 7.833], [1.487, 2.98, 10.676]], "Ta": [[5.364, 0.759, 8.473], [2.95, 3.236, 9.516], [0.81, 11.211, 3.694], [10.138, 4.9, 6.393], [8.558, 2.087, 10.009], [5.192, 1.471, 4.738], [7.175, 5.124, 8.305], [4.055, 2.922, 1.639], [0.115, 5.399, 2.928], [8.055, 11.022, 1.245], [2.032, 7.46, 0.758], [1.724, 6.288, 8.179], [1.013, 2.039, 6.523], [5.271, 5.656, 0.124], [6.828, 8.642, 9.109], [0.396, 8.359, 5.46], [0.135, 9.963, 10.973], [3.208, 10.897, 11.122], [4.898, 7.039, 6.455], [8.59, 0.438, 4.86], [9.821, 8.219, 2.547]]}}, "structure_relaxed_by_dft": {"cubic_cell_side_angstrom": 11.14, "positions_angstrom": {"Nb": [[9.893, 10.617, 7.813], [8.362, 8.227, 5.865], [3.626, 9.23, 3.718], [0.454, 2.339, 0.949], [5.881, 5.236, 3.171], [3.118, 4.609, 4.891], [6.063, 8.614, 1.148]], "O": [[3.09, 5.943, 6.466], [5.785, 4.164, 1.419], [2.225, 2.693, 1.945], [6.936, 1.445, 8.852], [10.006, 2.401, 11.076], [6.061, 4.826, 9.798], [4.928, 0.904, 6.633], [2.007, 9.183, 10.979], [8.122, 8.814, 1.715], [9.698, 10.566, 0.54], [4.247, 3.03, 5.22], [11.134, 8.36, 0.987], [10.621, 9.678, 3.43], [7.526, 1.469, 0.324], [1.944, 2.32, 7.906], [8.281, 4.759, 6.649], [10.783, 9.455, 9.22], [6.176, 6.566, 1.715], [7.865, 9.963, 5.074], [1.71, 3.617, 5.679], [6.258, 10.485, 1.765], [7.283, 4.539, 3.849], [0.132, 7.257, 3.79], [7.222, 9.577, 10.623], [8.376, 3.768, 9.118], [2.608, 8.012, 2.384], [9.496, 0.654, 9.244], [1.27, 0.374, 11.056], [10.335, 4.769, 4.498], [1.798, 5.354, 3.82], [6.07, 7.407, 10.635], [5.884, 10.069, 8.374], [5.663, 5.232, 7.152], [1.695, 9.486, 4.762], [4.006, 4.338, 3.059], [5.098, 7.708, 8.141], [10.897, 3.656, 2.106], [10.198, 9.454, 6.092], [10.456, 2.994, 6.648], [8.764, 0.584, 6.791], [5.112, 1.955, 2.898], [7.701, 6.786, 8.645], [4.018, 1.234, 0.602], [0.183, 0.914, 2.183], [6.701, 7.484, 5.992], [0.341, 0.3, 7.293], [1.859, 1.07, 4.891], [1.12, 5.849, 1.272], [8.53, 0.535, 2.891], [2.415, 10.587, 2.555], [4.0, 8.311, 5.349], [2.938, 4.945, 8.728], [3.68, 11.061, 9.398], [7.031, 1.604, 4.911], [9.726, 6.31, 2.068], [8.676, 7.773, 4.076], [3.853, 4.006, 11.098], [5.131, 8.52, 2.862], [1.329, 7.752, 6.881], [4.478, 2.38, 9.073], [8.305, 9.116, 7.821], [4.45, 10.847, 4.271], [10.52, 0.95, 4.811], [3.676, 6.6, 0.243], [9.919, 6.953, 6.182], [4.48, 9.411, 0.411], [4.874, 5.874, 4.695], [1.487, 6.988, 9.784], [0.184, 5.319, 7.769], [1.443, 2.999, 10.574]], "Ta": [[5.253, 0.724, 8.406], [2.843, 3.215, 9.345], [0.888, 11.09, 3.632], [10.073, 4.845, 6.311], [8.461, 2.072, 9.91], [5.15, 1.445, 4.71], [7.169, 5.086, 8.236], [4.023, 2.917, 1.609], [0.083, 5.35, 2.844], [7.951, 11.024, 1.27], [2.024, 7.38, 0.728], [1.698, 6.301, 8.119], [0.89, 1.942, 6.325], [5.259, 5.563, 0.137], [6.776, 8.577, 9.066], [0.354, 8.285, 5.382], [0.132, 9.916, 10.927], [3.211, 10.792, 0.01], [4.839, 6.936, 6.463], [8.605, 0.52, 4.869], [9.734, 8.154, 2.51]]}}, "run_times": ["melt and quench on the learned potential PET-MAD-S 1.6 (with VASP's single points, to correct its pressure), 6 runs (98 atoms): 5,061 to 9,386 s each on 4 vCPUs (AMD EPYC, Intel Xeon).", "r²SCAN+rVV10 relaxation in VASP, 6 runs (98 atoms): 424 to 1,188 s each on 16 vCPUs (AMD EPYC, Intel Xeon).", "r²SCAN response to a field in VASP, 4 runs (98 atoms): 1,838 to 2,974 s each on 16 vCPUs (AMD EPYC, Intel Xeon).", "r²SCAN+rVV10 force constants in VASP, 4 runs (98 atoms): 583 to 805 s each on 16 vCPUs (AMD EPYC).", "r²SCAN+rVV10 elastic constants in VASP, 6 runs (98 atoms): 1,025 to 1,650 s each on 16 vCPUs (AMD EPYC, Intel Xeon).", "HSE06 levels in VASP, 4 runs (98 atoms): 252 to 309 s each on 16 vCPUs (AMD EPYC, Intel Xeon).", "r²SCAN optical spectrum in VASP, 4 runs (98 atoms): 658 to 973 s each on 16 vCPUs (AMD EPYC, Intel Xeon).", "r²SCAN response to a field in VASP (again, by damped steps, as the Born charges had missed their sum rule) (98 atoms): 5,507 s on 16 vCPUs (AMD EPYC)."]}